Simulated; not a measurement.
{"formula": "PrZnGa", "space_group": "P6_3/mmc", "property": "electric field gradients and quadrupole couplings", "method": {"name": "r²SCAN", "program": "our DFT code", "known_error": "In our tests on 74 crystals, 83 quadrupole couplings of various elements lay typically 10% from the measured ones, and within 25% four times in five, though small ones can be far off."}, "notes": ["The gradients are for atoms at rest. Vzz is the tensor's principal value of largest size. A coupling is the size of eQVzz/h, for the isotope's tabulated quadrupole moment Q (Stone, IAEA, INDC(NDS)-0833, 2021).", "In our tests on five metals of lanthanides with 4f in the core, each relaxed in both codes, our DFT code's and VASP's gradients at atoms other than the lanthanide and Pt differed by up to a quarter, and small ones and their asymmetries by more.", "Any hyperfine field from the 4f moments of Pr is left out.", "The remaining notes are on the crystal's structure and ground state.", "A real form can lie above another if it is made at high pressure or temperature. DFT can also misrank two forms, as r²SCAN puts rutile above anatase, and hcp Co above bcc.", "Pr is calculated as trivalent, with its 4f electrons held in the core, so their moment and levels are left out. Its PAW file is pslibrary's, regenerated with an added f projector that was set by agreement with VASP."], "caution": "Some of these results are doubtful; see the notes after them.", "structure": {"cell": {"a": 4.451, "c": 7.843}, "sites": [["Pr", "2a", 0, 0, 0], ["Zn", "2c", "1/3", "2/3", 0.25], ["Ga", "2d", "1/3", "2/3", 0.75]], "relaxed_in": "r²SCAN", "starting_structure": "a calculated one from the Materials Project"}, "values": {"sites": {"Pr": {"Vzz_1e21_V_per_m2": null}, "Zn": {"Vzz_1e21_V_per_m2": 8.22, "asymmetry": 0.0, "isotope": "67Zn", "quadrupole_coupling_size_MHz": 24.3, "highest_NQR_line_MHz": 7.28}, "Ga": {"Vzz_1e21_V_per_m2": 2.81, "asymmetry": 0.0, "Vzz_axis": "along c", "isotope": "69Ga", "quadrupole_coupling_size_MHz": 11.6, "highest_NQR_line_MHz": 5.82}}}, "ground_state": {"method": "r²SCAN", "program": "our DFT code", "energy_above_hull_meV_per_atom": 17, "magnetic_order_without_4f_moments": "none"}, "repeats": [{"of": "a calculation of field gradients", "report": ["Where the record gives no value, any figure that this repeat has for it isn't a value either.", "Electric field gradients at Ga, by VASP in r²SCAN, for the crystal at rest. Vzz is the tensor's principal value of largest size, in 10²¹ V/m², and η its asymmetry. C_Q is the size of eQVzz/h, for ⁶⁹Ga, which has spin 3/2 and Q = +171 mb. Every atom is held where it was in our DFT code's calculation of the field gradients.", "Ga: Vzz = +2.75 along c and η = 0, so ⁶⁹Ga has C_Q = 11.4 MHz and its NQR line at 5.69 MHz.", "Vzz at other sites: Pr −1.98, Zn +7.83. Vzz at Pr is unsure, since the 4f electrons are frozen as a round shell, which leaves out their own gradient.", "In our tests in r²SCAN, gradients of over 10²¹ V/m² differed between the two codes by 2.5% in the median, and by 14% or more at one site in ten.", "The f projector that our DFT code uses for Pr was set by agreement with VASP, so the two codes aren't wholly independent here.", "The number of sites follows from the structure, which the repeat holds, so it isn't checked."]}], "notes_on_the_results": {"notes": ["In 10²¹ V/m², Vzz comes out as −1.92 (asymmetry 0.00) at Pr. That isn't given as a value, since the 4f electrons are frozen as a round shell, which leaves out their own gradient.", "By Löwdin's projections, Ga's p orbital along the axis of Vzz holds 0.97 electrons, and the two across it 1.01 each on average. These counts move charge from anions to cations, so they compare only between sites with like neighbours, and to about 0.03 electron. In our tests an imbalance of under 0.2 electron followed the gradient poorly.", "At Zn, a coarser mesh of k-points may change the gradient by up to a quarter, or by 0.04 × 10²¹ V/m² where it is small.", "The remaining notes are on the crystal's structure and ground state.", "The crystal lies 17 meV per atom above another structure of this formula, one built by analogy with a form of ErZnGa, in space group P6_3mc."]}, "run_times": {"this_property": ["Our DFT code, r²SCAN single point with electric field gradients, 2 runs (6 atoms): 15 s (1,568 k-points) and 23 s (3,564 k-points) on 4 vCPUs (AMD EPYC).", "Our DFT code, r²SCAN single point (6 atoms, 847 k-points): 12 s on 4 vCPUs (AMD EPYC).", "Together these used 3.3 vCPU-minutes."]}}